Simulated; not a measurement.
{"formula": "SrPd4SnP2", "space_group": "P4/mmm", "property": "Mössbauer parameters", "of": {"nucleus": "119Sn"}, "method": {"name": "r²SCAN", "program": "our DFT code", "known_error": "In our tests its isomer shifts missed 27 measured ones by 0.12 mm/s on average, and its splittings were typically a quarter off, and too large for tin(II)."}, "notes": ["The parameters are for atoms at rest. Velocities are for the γ ray of 23.87 keV. The splitting has the sign of eQVzz, for the excited level's tabulated quadrupole moment Q of −132 mb (Stone, IAEA, INDC(NDS)-0833, 2021).", "The isomer shift is against CaSnO₃ or SnO₂, from the density at the nucleus by a straight line that is fitted to the measured shifts of 27 sites. How well it ranks similar crystals hasn't been tested.", "Spin–orbit coupling is left out, which can move the gradients at and beside Sn. In our tests it moved some heavy elements' by next to nothing, and Bi's in Bi₂Se₃ by over half."], "values": {"sites": {"Sn": {"isomer_shift_mm_per_s": 1.72, "quadrupole_splitting_mm_per_s": -0.09, "Vzz_1e21_V_per_m2": 1.08, "asymmetry": 0, "Vzz_axis": "along c"}}}, "structure": {"cell": {"a": 4.292, "c": 7.932}, "sites": [["Sr", "1a", 0, 0, 0], ["Pd", "4i", 0, 0.5, 0.2963], ["Sn", "1b", 0, 0, 0.5], ["P", "2h", 0.5, 0.5, 0.1435]], "relaxed_in": "r²SCAN", "starting_structure": "a calculated one from the Alexandria database"}, "ground_state": {"method": "r²SCAN", "program": "our DFT code", "energy_above_hull_meV_per_atom": 49, "magnetic_order": "none"}, "repeats": [{"of": "a Mössbauer calculation", "report": ["Mössbauer parameters of ¹¹⁹Sn, by VASP in r²SCAN, for the crystal at rest and without moments. Every atom is held where it was in our DFT code's calculation of the quadrupole splitting.", "Sn: quadrupole splitting −0.09 mm/s, from Vzz = +1.05 along c and η = 0.", "Vzz is in 10²¹ V/m², and the splitting is for Q = −132 mb.", "Spin–orbit coupling is left out, which can move the gradients at and beside Sn.", "By ABINIT in r²SCAN, with every atom held where it was in our DFT code's calculation, the isomer shift of ¹¹⁹Sn is +1.73 mm/s at Sn. ABINIT freezes the core electrons, so it has a straight-line calibration of its own, which misses 27 measured sites by 0.12 mm/s on average.", "ABINIT's shift is for our DFT code's structure, and comes from a line of its own, fitted to nearly the same measured crystals. The number of sites follows from the structure, which the repeat holds, so it isn't checked."]}], "notes_on_the_results": {"notes": ["By Löwdin's projections, Sn's valence shell holds 1.40 s and 2.67 p electrons, of which the p orbital along the axis of Vzz holds 0.87 electrons, and the two across it 0.90 each on average. These counts move charge from anions to cations, so they compare only between sites with like neighbours, and to about 0.03 electron. In our tests an imbalance of under 0.2 electron followed the gradient poorly. In a few test crystals an s electron was worth about +3.6 mm/s of shift, and a p electron −0.4."]}, "run_times": {"this_property": ["Our DFT code, r²SCAN single point with electric field gradients (8 atoms, 2,700 k-points): 14 s on 16 vCPUs (AMD EPYC).", "Our DFT code, r²SCAN single point with electric field gradients (8 atoms, 1,280 k-points): 27 s on 4 vCPUs (AMD EPYC).", "Our DFT code, r²SCAN single point (8 atoms, 576 k-points): 23 s on 4 vCPUs (AMD EPYC).", "Together these used 7.1 vCPU-minutes."]}}